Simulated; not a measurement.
{"step": "Hf(N(CH3)2)2(NH3)(Cp)* → Hf(N(CH3)2)(NH3)(Cp)* + N(CH3)2*", "abbreviations": {"Cp": "cyclopentadienyl, C5H5"}, "face": "HfN(100)", "about": "Part of a network of reactions for the thermal atomic layer deposition of HfN on itself. The slab was cut from the crystal at rev-vdW-DF2's lattice (a = 4.529 Å), and is 6.9 Å thick, with its lowest 50% of atoms held and Hf and N outermost. In rev-vdW-DF2 it had the lowest surface energy of 6 endings with the film's own formula, of 6 low-index faces that aren't polar, each in its smallest cell. In rev-vdW-DF2's tests of this slab with Cl, CO and an adatom, a finer k-mesh than the energies' moved an energy of adsorption by up to 0.02 eV (1.1%), a wider cell (where the site was the same) by 0.01 eV (0.6%), and more held layers by 0.07 eV (3.0%), where the percentages are of those energies' mean size. Its low work function can bring the program's warning of density in the vacuum, but 7.5 Å more vacuum moved the energies of NH₃, NH₂ and Br by at most 0.001 eV (0.1% of their binding). Vibrations are taken on a rigid slab, so by the reduced mass the stretch of a bond to one of its N, other than H's, can be a quarter or more too low.", "method": "Plane-wave PAW DFT in our DFT code. rev-vdW-DF2 made the structures and vibrations, from starts that learned potentials proposed, and r²SCAN+rVV10, optB88-vdW and RPBE are single points on those structures. optB88-vdW is close kin to rev-vdW-DF2, so their agreement shows little, and RPBE has no dispersion, so it binds large fragments too weakly. A star marks what is adsorbed. Each fragment is alone in its cell on a clean face, where a film that grows is crowded and rough. Energies are electronic, with no zero-point energy unless they say so. The slab is Hf60N60, with its lowest 60 atoms held, in a cell of 1.54 nm² by 25 Å, with a dipole correction. Its k-mesh is 2×2 shifted for structures and 3×3 shifted for energies, which are extrapolated from a Gaussian smearing of 0.2 eV. Each energy had a search for lower electronic states. rev-vdW-DF2's also tested for a magnet, and the other methods have spin only where it found one. Wavenumbers are with the slab held still, so by the reduced mass the stretch of a bond to one of its atoms is too low, by up to about half where that atom is much the lighter. Reactants and products are each at their lowest found, and apart, from runs that aren't among those timed here. Atoms count as bonded within 1.22 times the sum of their covalent radii plus 0.1 Å, and hollows of different stacking aren't told apart.", "search": "The learned potential PET-MAD began 18 scans and 40 guesses with the bonds half made, and refined the lowest, which it also tried at 24 other places. Another learned potential climbed from 32 copies of the lowest tops. DFT tried 2 of the lowest paths, and a lower one may exist. Moves between sites and conformers are taken to be faster than the step. One calculator jumped between all these structures, which is the likely cause of any warning on its trajectory's energy.", "known_errors": ["Against 15 barriers of small molecules on Ru, Rh, Ir and NiAl, derived from measurements (three are those of functionals that match molecular beams, one of them RPBE), the mean absolute error was 0.41 eV (46% of the mean size) in rev-vdW-DF2, 0.50 (55%) in r²SCAN+rVV10, 0.35 (39%) in optB88-vdW and 0.16 (18%) in RPBE. On average rev-vdW-DF2 put the 7 from the gas 0.56 eV (77%) too low, the 5 splittings on the surface 0.29 eV (31%) too low and the 3 recombinations 0.28 eV (22%) too high. In rev-vdW-DF2, 29 differences between them of over 0.2 eV (0.87 on average) were 58% off, and 86% had the right sign. So rev-vdW-DF2 missed our pass mark (0.2 eV and 25%, with differences under 50% off and 85% right in sign). RPBE met it. Trends between faces are barely tested. No measured case had a halogen, a precursor or a large ligand, or was on Mo or a silicide.", "In all 26 whole reactions that were checked against tabulated enthalpies (of metal halides, carbonyls and RuO₄), all four methods put the way from the gaseous precursor to the film too far uphill, by a mean 1.6 to 1.9 eV a molecule (47% to 57% of the mean size). Their spread doesn't show this error, and how it's shared among the steps is unknown.", "A random 162 steps were searched again on PET-MAD alone, about three times as hard and from another seed. In rev-vdW-DF2 its top was over 0.1 eV lower (about 14% of a typical barrier) in 24, and that much higher in 11. Only 10 of the lower ones were converged saddles that lead to the products, and those were at most 0.5 eV lower.", "As a test of the program alone, VASP made r²SCAN+rVV10 single points on the same structures for 1099 steps of smaller fragments without spin. Its barriers differed from our DFT code's by a mean 0.004 eV (0.6% of their mean size), and by at most 0.03."], "outcome": "The top is a saddle that was converged on DFT's forces, with a negative curvature along its mode. DFT relaxations from its two sides gave the structures before and after it. Those could stop at 0.05 eV/Å, so either may be a shelf and no true minimum.", "top_above_the_reactants_eV": {"r²SCAN+rVV10": 0.89, "RPBE": 0.7}, "reaction_energy_eV": {"r²SCAN+rVV10": 0.1, "optB88-vdW": 0.08, "RPBE": -0.49, "signs": "differ, but only by RPBE's"}, "rates": {"about": "By transition-state theory, at kT/h over the highest in free energy of the top and the two sides, with no tunnelling, diffusion or count of equivalent paths. Where two fragments meet, a constant is per site, and is to be multiplied by both coverages. The adsorbate's atoms vibrate harmonically on a rigid slab, with imaginary modes and those under 50 cm⁻¹ raised to that, which understates the entropy of what is loosely bound.", "°C": [200, 300, 400], "forward": {"rev-vdW-DF2_zero_point_change_to_the_top_eV": -0.04, "rev-vdW-DF2_prefactor_over_the_top_at_300_°C_per_s": "9.0e+12", "log10_rate_constant_per_s": {"rev-vdW-DF2": [4.5, 6.0, 7.0], "r²SCAN+rVV10": [3.9, 5.5, 6.6], "optB88-vdW": [4.5, 6.0, 7.0], "RPBE": [6.0, 7.2, 8.1], "range": [2.1, 1.7, 1.5], "range_without_RPBE": [0.6, 0.5, 0.4]}}, "backward": {"rev-vdW-DF2_zero_point_change_to_the_top_eV": 0.05, "rev-vdW-DF2_prefactor_over_the_top_at_300_°C_per_s": "3.0e+10", "log10_rate_constant_per_s": {"rev-vdW-DF2": [2.4, 3.7, 4.6], "r²SCAN+rVV10": [1.6, 3.1, 4.1], "optB88-vdW": [2.0, 3.4, 4.4], "RPBE": [-2.7, -0.4, 1.1], "range": [5.1, 4.1, 3.5], "range_without_RPBE": [0.8, 0.6, 0.5]}}}, "in_rev-vdW-DF2": {"apart": {"Hf(N(CH3)2)2(NH3)(Cp)*": "Hf to 4 Hf and 1 N; N to 1 Hf (×2); C to 1 Hf (×2)", "Hf(N(CH3)2)(NH3)(Cp)*": "Hf to 4 Hf and 1 N; N to 1 Hf; C to 1 Hf (×2)", "N(CH3)2*": "N to 1 Hf"}, "along_the_path": {"before": {"eV_against_the_top_on_the_structures_mesh": -0.81, "parting_Hf1–N6_Å": 2.32, "bonded": "Hf to 4 Hf and 1 N; N to 1 Hf (×2); C to 1 Hf (×2)"}, "top": {"eV_against_the_top_on_the_structures_mesh": 0.0, "parting_Hf1–N6_Å": 3.37, "bonded": "Hf to 4 Hf and 1 N; N to 1 Hf (×2); C to 1 Hf"}, "after": {"eV_against_the_top_on_the_structures_mesh": -0.06, "parting_Hf1–N6_Å": 3.67, "bonded": "Hf to 4 Hf and 1 N; N to 1 Hf (×2); C to 1 Hf"}}, "at_the_top": {"bonds_to_the_slab_Å": {"Hf1–N(s)": [2.26], "Hf1–Hf(s)": [3.18, 3.18, 3.29, 3.35], "N6–Hf(s)": [2.28], "N15–Hf(s)": [2.27], "C22–Hf(s)": [2.7]}, "own_bonds_Å": {"C2–N6": 1.45, "N6–C7": 1.45, "Hf1–N15": 2.35, "C11–N15": 1.47, "N15–C16": 1.46, "Hf1–C20": 2.52, "Hf1–C22": 2.35, "C20–C22": 1.45, "Hf1–C24": 2.38, "C22–C24": 1.47, "Hf1–C26": 2.5, "C24–C26": 1.43, "Hf1–C28": 2.63, "C20–C28": 1.4, "C26–C28": 1.42, "Hf1–N30": 2.37}, "bader_charge_e": -0.78, "bader_charges_e": {"Hf1": 1.61, "C2": 0.31, "N6": -1.14, "C7": 0.31, "C11": 0.3, "N15": -1.19, "C16": 0.31, "C20": -0.15, "C22": -0.36, "C24": -0.26, "C26": -0.18, "C28": -0.09, "N30": -1.15}, "work_function_eV": {"clean": 2.87, "with_it": 2.36}, "d_band_centre_of_the_bonded_atoms_when_clean_eV": 1.44, "largest_move_of_a_slab_atom_Å": 0.27, "wavenumbers_cm-1": "49i 59 70 74 84 99 116 123 136 157 159 187 218 222 226 239 244 253 259 269 294 307 325 329 352 359 387 418 428 449 481 559 568 575 647 693 718 745 763 815 843 878 904 904 914 966 1016 1019 1028 1046 1048 1059 1078 1080 1098 1107 1122 1157 1183 1195 1198 1263 1337 1344 1357 1366 1376 1385 1404 1411 1424 1425 1427 1441 1446 1451 1459 1544 1634 2548 2617 2721 2739 2806 2821 2822 2834 2847 2858 2906 2963 3014 3025 3042 3110 3129 3144 3397 3488", "structure_Å": "Hf1 0.00 0.00 2.32; C2 -3.21 3.11 2.59; H3 -3.27 3.27 3.69; H4 -4.19 3.45 2.19; H5 -2.42 3.82 2.24; N6 -2.88 1.75 2.23; C7 -3.92 0.87 2.72; H8 -3.65 -0.18 2.56; H9 -4.92 1.07 2.23; H10 -4.14 1.02 3.80; C11 0.64 3.21 2.88; H12 1.18 4.12 2.52; H13 -0.42 3.31 2.60; H14 0.74 3.23 3.98; N15 1.23 2.00 2.29; C16 2.61 1.93 2.77; H17 3.11 1.03 2.38; H18 2.65 1.91 3.88; H19 3.19 2.83 2.45; C20 1.74 -1.07 3.80; H21 2.66 -0.56 4.07; C22 1.51 -1.78 2.57; H23 2.35 -2.24 2.01; C24 0.16 -2.35 2.66; H25 -0.20 -3.19 2.07; C26 -0.41 -1.90 3.90; H27 -1.40 -2.15 4.26; C28 0.59 -1.17 4.60; H29 0.47 -0.69 5.57; N30 -1.05 1.12 4.12; H31 -1.81 1.53 3.50; H32 -1.48 0.50 4.80; H33 -0.56 1.86 4.63; Hf(s) -2.19 1.25 0.12; Hf(s) 0.99 1.98 0.03; Hf(s) -1.37 -1.90 0.01; Hf(s) 1.79 -1.15 -0.04; N(s) -0.19 0.06 0.07"}}, "notes": ["Whatever has over nine atoms other than H is in a wider cell than the rest. Each energy is taken against its own cell's clean slab."], "run_times": ["a search for a fragment's poses with the learned potential PET-MAD (153 atoms): 1,738 s on 16 vCPUs (AMD EPYC).", "a search for a step's saddles with the learned potential PET-MAD (153 atoms): 4,245 s on 16 vCPUs (Intel Xeon).", "rev-vdW-DF2 search for a saddle and its ends in our DFT code, with the learned potential PET-MAD choosing the steps, 2 runs (153 atoms): 3,924 to 7,107 s each on 16 vCPUs (Intel Xeon).", "rev-vdW-DF2 relaxation of a slab in our DFT code (120 atoms): 125 s on 16 vCPUs (AMD EPYC).", "a run of our DFT code that needed more memory, 2 runs (120 to 153 atoms): 312 to 1,107 s each on 16 vCPUs (AMD EPYC, Intel Xeon).", "rev-vdW-DF2 single point on a slab in our DFT code, with a search for lower electronic states, 2 runs (120 to 153 atoms): 928 to 968 s each on 32 vCPUs (AMD EPYC).", "r²SCAN+rVV10 single point on a slab in our DFT code, with a search for lower electronic states, 2 runs (120 to 153 atoms): 693 to 899 s each on 16 vCPUs (AMD EPYC, Intel Xeon).", "optB88-vdW single point on a slab in our DFT code, with a search for lower electronic states, 2 runs (120 to 153 atoms): 219 to 356 s each on 16 vCPUs (AMD EPYC, Intel Xeon).", "RPBE single point on a slab in our DFT code, with a search for lower electronic states, 2 runs (120 to 153 atoms): 162 to 295 s each on 16 vCPUs (AMD EPYC, Intel Xeon).", "rev-vdW-DF2 single point on a slab in our DFT code, with a search for lower electronic states (120 atoms): 70 s on 16 vCPUs (AMD EPYC).", "searches for saddles and their ends with a learned potential, and not DFT (153 atoms): 35 s on one shared H100.", "rev-vdW-DF2 force constants of an adsorbate by finite differences in our DFT code, 6 runs (153 atoms): 1,730 to 7,409 s each on 16 vCPUs (AMD EPYC, Intel Xeon)."]}